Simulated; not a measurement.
{"formula": "CsLaMgI6", "space_group": "P312", "property": "spin–orbit splittings at the band edges", "method": {"name": "r²SCAN with spin–orbit coupling", "program": "dft", "known_error": "In our tests on 11 semiconductors with no atom heavier than tellurium, r²SCAN's split-off energies were typically 5% under the measured ones (in Carrier and Wei, arXiv:cond-mat/0403409), while its gaps are usually too narrow, and its spin splittings have had only one test against measurement (Sakano et al., arXiv:1205.3005)."}, "notes": ["The bands, and so the gap, were made self-consistent with spin–orbit coupling, with no atom moved.", "Coordinates of k are in the reciprocal axes of the conventional cell.", "The remaining notes are on the crystal's structure and ground state.", "The gap of a halide in r²SCAN+rVV10 is typically 25 to 35% too narrow, by our tests.", "With spin–orbit coupling a gap in r²SCAN+rVV10 is usually too narrow, so it needn't be nearer the real one than the gap without."], "values": {"r²SCAN_gap_without_the_coupling_eV": 3.64, "r²SCAN_gap_with_the_coupling_eV": 3.3, "valence_top_at": "near k = (0, 0, 0.08)", "conduction_bottom_at": "near k = (0, 0, 0.08)", "valence_spin_splitting_meV": 10, "valence_spin_splitting_coefficient_α_eV_Å": 0.08, "conduction_spin_splitting_meV": 1, "conduction_spin_splitting_coefficient_α_eV_Å": "under 0.05"}, "structure": {"cell": {"a": 7.886, "c": 8.25}, "sites": [["Cs", "1a", 0, 0, 0], ["La", "1d", "1/3", "2/3", 0.5], ["Mg", "1f", "2/3", "1/3", 0.5], ["I", "6l", 0.3814, 0.0222, 0.7132]], "relaxed_in": "r²SCAN+rVV10", "starting_structure": "a calculated one from the Alexandria database"}, "ground_state": {"method": "r²SCAN+rVV10", "program": "dft", "energy_above_hull_meV_per_atom": 77, "magnetic_order": "none"}, "notes_on_the_results": {"notes": ["Without the coupling, the valence edge at M has three levels within 234 meV. With it, the second pair of levels there lies 109 meV lower than the first, and the third 312 meV lower. The closest fit to one threefold level has a split-off energy of 189 meV. That doesn't count as a value, since without the coupling another level lies only 132 meV beyond them, and may be among those pairs.", "Without the coupling, the conduction edge isn't a threefold level that lies clear of the other bands, so it gets no split-off energy.", "Spins at the valence edge: the band's two branches lie 10 meV apart. The edge lies 0.063 Å⁻¹ from Γ, where time reversal makes them meet, and 2.9 meV higher than the band there. Near Γ they part by 2αk, with a linear coefficient α of 0.08 eV Å along [0 0 1] and next to nothing across it. The spins keep mostly to one axis, along [0 0 1]. Their component along it makes up 100% of their squared length, with each direction of k weighted by its splitting squared. Rashba's pattern makes up 0% of the spins' squared length, with the same weights.", "Spins at the conduction edge: the band's two branches lie 1.4 meV apart. The edge lies 0.063 Å⁻¹ from Γ, where time reversal makes them meet, and under 1 meV lower than the band there. Near Γ they have no splitting that is linear in k, or one with a coefficient under 0.05 eV Å. The fit gives about 0.020, which is too small to be resolved here."]}, "run_times": {"this_property": ["r²SCAN single point, 2 runs (9 atoms): 26 s (3×3×3 k-mesh) and 26 s (5×5×5 k-mesh) on 4 vCPUs (Intel Xeon).", "r²SCAN single point with band energies, 3 runs (9 atoms, 3×3×3 k-mesh): from 19 s (bands at 17 k-points) to 34 s (bands at 39 k-points) on 4 vCPUs (Intel Xeon), summing to 80 s.", "r²SCAN+SOC single point with band energies (9 atoms, 3×3×3 k-mesh, with a search for the band edges over many further k-points): 58 s on 16 vCPUs (Intel Xeon).", "Together these used 24 vCPU-minutes."]}}